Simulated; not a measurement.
{"formula": "TlAgSbBr6", "space_group": "P-31c", "property": "electric field gradients and quadrupole couplings", "method": {"name": "r²SCAN+rVV10", "program": "dft", "known_error": "In our tests on 74 crystals, 83 quadrupole couplings of various elements lay typically 10% from the measured ones, and within 25% four times in five, though small ones can be far off."}, "notes": ["The gradients are for atoms at rest. Vzz is the tensor's principal value of largest size. A coupling is the size of eQVzz/h, for the isotope's tabulated quadrupole moment Q (Stone, IAEA, INDC(NDS)-0833, 2021).", "Spin–orbit coupling is left out, which can move the gradients at and beside Tl and Sb. In our tests it moved some heavy elements' by next to nothing, and Bi's in Bi₂Se₃ by over half.", "We haven't compared a gradient at Tl with measurement, so the known error doesn't cover it."], "caution": "Some of these results are doubtful; see the notes after them.", "structure": {"cell": {"a": 7.081, "c": 13.361}, "sites": [["Tl", "2b", 0, 0, 0], ["Ag", "2c", "1/3", "2/3", 0.25], ["Sb", "2d", "2/3", "1/3", 0.25], ["Br", "12i", 0.004, 0.3539, 0.6309]], "relaxed_in": "r²SCAN+rVV10", "starting_structure": "a calculated one from the Alexandria database"}, "values": {"sites": {"Tl": {"Vzz_1e21_V_per_m2": -0.87, "asymmetry": 0.0}, "Ag": {"Vzz_1e21_V_per_m2": 1.15, "asymmetry": 0.0}, "Sb": {"Vzz_1e21_V_per_m2": 1.17, "asymmetry": 0.0, "isotope": "121Sb", "quadrupole_coupling_size_MHz": 15.3, "highest_NQR_line_MHz": 4.59}, "Br": {"Vzz_1e21_V_per_m2": 27.1, "asymmetry": 0.96, "Vzz_axis": "at 14° to its shortest bond (to Sb)", "isotope": "79Br", "quadrupole_coupling_size_MHz": 203, "highest_NQR_line_MHz": 116}}}, "ground_state": {"method": "r²SCAN+rVV10", "program": "dft", "energy_above_hull_meV_per_atom": 55, "magnetic_order": "none"}, "notes_on_the_results": {"notes": ["By Löwdin's projections, Br's p orbital along the axis of Vzz holds 1.59 electrons, and the two across it 1.87 each on average. These counts move charge from anions to cations, so they compare only between sites with like neighbours, and to about 0.03 electron. In our tests such counts followed large changes of a gradient, but not always those of about 10%.", "At Tl, Ag and Sb, a coarser mesh of k-points may change the gradient by up to a quarter, or by 0.04 × 10²¹ V/m² where it is small.", "Where the asymmetry is near 1, Vzz's sign and axis say little.", "The remaining notes are on the crystal's structure and ground state.", "In our runs, under 1% of the halogen-rich crystals that began from a measured structure were metals without moments. So the real crystal may distort, split its valences or take moments, and have a gap, though HSE06 seldom opened one in such a metal's own structure."]}, "run_times": {"this_property": ["r²SCAN+rVV10 single point with electric field gradients, 2 runs (18 atoms): 24 s (196 k-points) and 27 s (405 k-points) on 16 vCPUs (Intel Xeon).", "r²SCAN+rVV10 single point (18 atoms, 196 k-points): 22 s on 16 vCPUs (Intel Xeon).", "Together these used 19 vCPU-minutes."]}}